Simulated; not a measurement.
{"material": "amorphous SiO₂/largely crystalline HfO₂ with an oxide layer of 75% Nd and 25% Sr", "family": "dipole layers between amorphous silica and largely crystalline hafnia", "design": {"dopant": "Nd", "codopant": "Sr", "share": 25}, "added_cations_1e14_per_cm2": {"Nd": 5.44, "Sr": 1.81}, "method": "Learned potentials made this structure. NEP89 quenched the two films, and PET-MAD relaxed them, and then, with every mass set to 25 u, melted the middle of the stack at 5000 K, held it at 3200 K for 4.5 ps, cooled it to 1400 K in 9 ps and then to 100 K, and relaxed it. r²SCAN in our DFT code at 500 eV (PAW, Γ point, dipole correction) then relaxed it for up to 12 steps, towards 0.12 eV/Å. Atoms tagged 0 stayed where the potentials put them, and those tagged 2 moved as one body. The undoped stacks' and crystalline oxides' values were calculated beforehand in our DFT code, with the same PAW files. A threshold shift is the vacuum step of a blank, which is the same stack with a layer of HfO₂, less this stack's. The learned potential is poor for open 4f shells, so it melted La in place of Nd, and only the DFT relaxation tells the two apart. There Nd is trivalent, with its 4f electrons held in the core, so their levels are left out of the gap.", "check_against_measurements": "This method missed its check: for six elements, differences between mean shifts were 0.32 V off, where 0.25 was allowed and predicting no change gives 0.44. That supports a large change's direction, and not its size. The other quantities are unchecked. No measured shift was compared for Nd. Measured with Sr alone, in other stacks: the most negative of five caps of unknown dose (Kirsch et al., Applied Physics Letters, 2008), whose shifts were 0.25 to 0.6 V in size (Sivasubramani et al., VLSI Symposium 2007).", "limits": "There is no silicon channel, gate metal or fixed charge, and the layer was put at the interface by hand. The potentials have no explicit long-range electrostatics. PET-MAD's energies favour large dipoles more than r²SCAN's do, so it probably exaggerates differences between layers. The slab's free faces can set its gap. The melt's height is fixed by an assumed volume for each oxide, which the added thickness mostly repeats.", "note": "This is one small glass. Its step scatters from glass to glass by 0.6 to 1.2 V, depending on the layer, so only the mean of many is a prediction. A state's shares are as our DFT code divides it among the atoms, and another division would give other shares.", "caution": "Some of these results are doubtful; see the notes after them.", "zero_of_the_shifts": "The blank only adds HfO₂ to HfO₂, which should shift nothing, yet its vacuum step lies 0.26 ± 0.05 V from that of the stack with no layer, for an unknown cause. So the zero of these shifts is unsure by about that much, and those from the blank were mostly more negative than the measured ones.", "threshold_shift_of_all_cells_V": {"mean": -0.916, "standard_error": 0.079, "cells": 127, "mean_from_the_stack_with_no_layer": -0.652}, "r2SCAN": {"vacuum_step_hafnia_less_silica_eV": -0.391, "slab_gap_eV": 4.223, "highest_filled_state_shares": {"O": 0.95, "Si": 0.0, "Hf": 0.05, "Sr": 0.0, "Nd": 0.0}, "lowest_empty_state_shares": {"O": 0.67, "Si": 0.14, "Hf": 0.05, "Sr": 0.01, "Nd": 0.13}, "threshold_shift_V": -1.071, "largest_force_left_eV_per_angstrom": 0.043, "dopants": {"Nd": {"effective_coordination_number": 5.57, "oxygen_bond_angstrom": 2.384, "share_of_its_oxygens_on_Si": 0.48, "share_of_its_oxygens_on_Hf": 0.59}, "Sr": {"effective_coordination_number": 4.82, "oxygen_bond_angstrom": 2.571, "share_of_its_oxygens_on_Si": 0.5, "share_of_its_oxygens_on_Hf": 0.6}}, "Si_O_Si_bridges": 39, "oxygens_on_one_Si": 18, "O_O_bonds": 0}, "structure_from_the_learned_potentials": {"cell_angstrom": [10.5, 10.5, 29.0], "elements": "O Si O O O O O O O O O O O Si Si Si O O Si Si O O O O Si Si O Si Si O Si O Si O O O O Si O Si Si O O O Si O O O O O Si O O O O O O O Si O Si O Si O O Si Si Si Si O O O Hf O O Hf Hf O O O O O O O O O O O O Hf O O O Hf O Hf O O O O O O Hf O Hf O O Hf Hf Hf O O Hf O O O Hf Hf O O O O Hf O Hf Hf O Hf O Hf O Hf O O Hf Hf O O O Hf O O O Hf O O Sr Sr Nd O Nd Nd O Nd O O O Nd Nd O O O O", "tags": "0110011100010000110011011111000110010011100000101001011000011110001100111112112222211121222111121121222111221121222211221121212211222112221112121111111111111111111", "positions_angstrom": [[9.02, 7.674, 5.912], [8.901, 3.595, 13.95], [3.977, 8.346, 9.724], [6.569, 7.898, 8.522], [5.704, 0.952, 7.563], [6.276, 7.144, 15.255], [9.619, 4.8, 14.741], [2.331, 1.262, 10.147], [7.184, 9.766, 5.974], [5.627, 4.313, 5.346], [6.888, 3.154, 7.23], [2.265, 1.729, 12.801], [9.786, 10.264, 5.871], [10.114, 6.482, 6.25], [3.222, 9.884, 6.192], [6.782, 3.162, 5.602], [9.293, 8.356, 12.998], [3.098, 9.773, 11.861], [4.653, 4.762, 6.611], [9.652, 3.538, 5.886], [5.671, 6.146, 10.26], [2.023, 7.062, 10.845], [3.261, 10.345, 7.744], [5.94, 2.42, 9.625], [5.794, 6.849, 11.737], [2.398, 7.917, 9.537], [1.686, 9.383, 9.445], [8.7, 7.393, 11.854], [9.175, 4.836, 8.508], [6.327, 1.685, 5.112], [5.993, 0.391, 6.039], [7.305, 10.43, 9.761], [7.335, 2.513, 19.012], [0.166, 2.249, 5.745], [3.303, 5.57, 6.187], [8.728, 3.996, 12.351], [5.41, 5.811, 7.577], [2.508, 6.942, 6.604], [4.876, 0.241, 10.449], [4.007, 3.485, 15.117], [7.699, 8.935, 9.189], [2.224, 7.022, 8.196], [3.272, 8.268, 6.111], [9.987, 6.098, 7.842], [8.67, 9.215, 6.402], [1.891, 0.118, 5.57], [8.434, 8.274, 10.489], [4.352, 3.371, 7.448], [6.82, 1.316, 11.917], [10.084, 5.055, 5.439], [0.534, 0.724, 6.274], [0.854, 4.168, 11.969], [1.067, 7.062, 5.892], [7.321, 0.892, 19.181], [7.317, 6.682, 12.251], [8.748, 9.251, 8.024], [8.274, 3.358, 5.03], [9.363, 3.619, 7.469], [5.638, 2.512, 8.036], [4.747, 6.195, 12.739], [6.273, 1.025, 10.442], [5.538, 8.49, 11.734], [9.936, 4.651, 11.475], [4.597, 10.316, 5.472], [0.81, 0.624, 7.903], [6.348, 6.304, 8.777], [2.057, 0.588, 11.686], [4.374, 9.305, 10.951], [2.168, 0.381, 8.793], [7.698, 5.417, 8.772], [9.795, 2.17, 13.764], [9.739, 4.31, 9.907], [2.054, 8.872, 15.994], [3.831, 6.092, 20.163], [7.288, 8.932, 20.32], [2.038, 0.704, 23.537], [3.807, 2.539, 18.264], [2.125, 1.448, 18.004], [3.787, 7.103, 23.969], [3.787, 9.91, 23.91], [7.286, 9.912, 23.917], [7.289, 1.853, 23.968], [3.788, 4.66, 23.915], [8.705, 3.188, 18.375], [7.282, 3.367, 20.398], [9.678, 5.842, 17.898], [9.028, 4.707, 21.961], [5.287, 8.85, 18.11], [9.036, 7.428, 22.153], [9.037, 0.706, 23.54], [5.536, 9.955, 21.956], [0.28, 2.753, 16.29], [3.228, 8.576, 14.32], [5.574, 9.885, 19.716], [1.973, 6.435, 18.368], [2.038, 5.954, 23.542], [7.364, 5.84, 19.743], [7.783, 10.442, 14.367], [9.026, 9.955, 21.955], [1.284, 0.068, 15.211], [7.285, 4.662, 23.923], [5.536, 4.706, 21.96], [5.539, 0.705, 23.541], [3.423, 7.355, 16.491], [5.57, 4.947, 19.818], [5.984, 3.212, 18.333], [3.787, 1.851, 23.967], [0.288, 3.291, 22.442], [1.077, 1.893, 14.632], [2.059, 5.046, 19.857], [2.035, 4.702, 21.959], [7.49, 3.197, 14.649], [3.789, 8.54, 22.438], [2.038, 2.176, 22.15], [5.538, 7.428, 22.156], [2.035, 9.951, 21.954], [3.936, 7.382, 18.482], [9.108, 4.958, 19.744], [0.285, 9.91, 23.907], [0.288, 7.103, 23.967], [2.108, 3.904, 18.118], [4.354, 0.949, 19.296], [0.288, 8.54, 22.437], [0.153, 8.815, 20.258], [7.288, 3.296, 22.444], [0.231, 7.503, 18.619], [7.289, 7.104, 23.97], [3.788, 3.291, 22.441], [0.36, 3.568, 20.121], [0.403, 2.533, 18.258], [0.289, 1.851, 23.966], [9.036, 5.957, 23.545], [5.54, 2.178, 22.155], [4.408, 2.357, 16.225], [8.964, 9.925, 19.688], [5.539, 5.956, 23.545], [9.038, 2.179, 22.153], [0.286, 4.661, 23.912], [3.874, 8.795, 20.254], [4.4, 6.883, 14.774], [3.793, 3.538, 20.124], [2.038, 7.425, 22.152], [5.214, 5.884, 18.093], [7.287, 8.545, 22.441], [2.387, 3.484, 14.858], [4.509, 4.943, 15.55], [8.376, 8.42, 15.577], [6.927, 5.053, 16.471], [1.398, 7.915, 12.854], [0.222, 6.157, 20.201], [8.919, 0.198, 12.463], [2.066, 10.411, 19.709], [9.849, 6.294, 11.61], [6.113, 1.402, 14.259], [4.622, 3.104, 13.669], [0.542, 7.694, 15.698], [1.843, 8.896, 18.01], [1.054, 5.291, 15.975], [2.99, 4.424, 12.351], [10.286, 0.894, 19.231], [2.324, 6.013, 13.909], [0.644, 10.367, 11.959], [9.205, 8.806, 18.057]]}, "structure_after_r2SCAN": {"cell_angstrom": [10.5, 10.5, 29.0], "elements": "O Si O O O O O O O O O O O Si Si Si O O Si Si O O O O Si Si O Si Si O Si O Si O O O O Si O Si Si O O O Si O O O O O Si O O O O O O O Si O Si O Si O O Si Si Si Si O O O Hf O O Hf Hf O O O O O O O O O O O O Hf O O O Hf O Hf O O O O O O Hf O Hf O O Hf Hf Hf O O Hf O O O Hf Hf O O O O Hf O Hf Hf O Hf O Hf O Hf O O Hf Hf O O O Hf O O O Hf O O Sr Sr Nd O Nd Nd O Nd O O O Nd Nd O O O O", "tags": "0110011100010000110011011111000110010011100000101001011000011110001100111112112222211121222111121121222111221121222211221121212211222112221112121111111111111111111", "positions_angstrom": [[9.02, 7.674, 5.912], [8.909, 3.588, 13.858], [3.969, 8.355, 9.694], [6.569, 7.898, 8.522], [5.704, 0.952, 7.563], [6.302, 7.192, 15.054], [9.632, 4.789, 14.643], [2.324, 1.272, 10.124], [7.184, 9.766, 5.974], [5.627, 4.313, 5.346], [6.888, 3.154, 7.23], [2.314, 1.774, 12.727], [9.786, 10.264, 5.871], [10.114, 6.482, 6.25], [3.222, 9.884, 6.192], [6.782, 3.162, 5.602], [9.305, 8.39, 12.952], [3.073, 9.774, 11.809], [4.653, 4.762, 6.611], [9.652, 3.538, 5.886], [5.66, 6.132, 10.234], [2.019, 7.065, 10.844], [3.261, 10.345, 7.744], [5.954, 2.417, 9.618], [5.792, 6.84, 11.7], [2.39, 7.919, 9.54], [1.673, 9.381, 9.428], [8.7, 7.394, 11.838], [9.175, 4.836, 8.508], [6.327, 1.685, 5.112], [5.993, 0.391, 6.039], [7.302, 10.43, 9.747], [7.497, 2.533, 18.789], [0.166, 2.249, 5.745], [3.303, 5.57, 6.187], [8.686, 4.016, 12.28], [5.41, 5.811, 7.577], [2.508, 6.942, 6.604], [4.878, 0.245, 10.44], [4.056, 3.527, 14.958], [7.694, 8.936, 9.187], [2.224, 7.022, 8.196], [3.272, 8.268, 6.111], [9.987, 6.098, 7.842], [8.67, 9.215, 6.402], [1.891, 0.118, 5.57], [8.436, 8.272, 10.473], [4.352, 3.371, 7.448], [6.845, 1.302, 11.908], [10.084, 5.055, 5.439], [0.534, 0.724, 6.274], [0.824, 4.111, 11.957], [1.067, 7.062, 5.892], [7.486, 0.91, 18.947], [7.314, 6.677, 12.216], [8.748, 9.251, 8.024], [8.274, 3.358, 5.03], [9.363, 3.619, 7.469], [5.638, 2.512, 8.036], [4.708, 6.18, 12.652], [6.278, 1.02, 10.438], [5.534, 8.48, 11.696], [9.935, 4.654, 11.456], [4.597, 10.316, 5.472], [0.81, 0.624, 7.903], [6.348, 6.304, 8.777], [2.056, 0.603, 11.662], [4.364, 9.306, 10.928], [2.168, 0.381, 8.793], [7.698, 5.417, 8.772], [9.771, 2.152, 13.657], [9.761, 4.309, 9.886], [2.102, 8.924, 15.847], [4.012, 6.112, 19.976], [7.463, 8.97, 20.123], [2.218, 0.722, 23.322], [3.95, 2.552, 18.083], [2.286, 1.456, 17.821], [3.967, 7.121, 23.754], [3.967, 9.928, 23.695], [7.466, 9.93, 23.702], [7.469, 1.871, 23.753], [3.967, 4.678, 23.7], [8.881, 3.189, 18.184], [7.426, 3.368, 20.181], [9.88, 5.827, 17.688], [9.207, 4.725, 21.746], [5.526, 8.881, 17.922], [9.216, 7.446, 21.938], [9.216, 0.724, 23.325], [5.716, 9.973, 21.741], [0.366, 2.81, 16.147], [3.18, 8.558, 14.138], [5.759, 9.933, 19.52], [2.163, 6.473, 18.16], [2.218, 5.972, 23.327], [7.546, 5.846, 19.546], [7.783, 10.481, 14.333], [9.206, 9.973, 21.74], [1.315, 0.122, 15.088], [7.465, 4.68, 23.708], [5.716, 4.724, 21.745], [5.718, 0.723, 23.326], [3.593, 7.553, 16.367], [5.745, 4.963, 19.616], [6.149, 3.218, 18.097], [3.967, 1.869, 23.752], [0.468, 3.309, 22.226], [1.095, 1.93, 14.491], [2.236, 5.084, 19.649], [2.215, 4.72, 21.744], [7.504, 3.217, 14.58], [3.969, 8.558, 22.224], [2.218, 2.194, 21.935], [5.717, 7.446, 21.941], [2.215, 9.969, 21.739], [4.14, 7.429, 18.319], [9.288, 4.968, 19.536], [0.465, 9.928, 23.692], [0.468, 7.121, 23.752], [2.254, 3.927, 17.915], [4.49, 0.961, 19.108], [0.468, 8.558, 22.222], [0.34, 8.833, 20.063], [7.467, 3.314, 22.229], [0.402, 7.532, 18.424], [7.469, 7.122, 23.755], [3.968, 3.309, 22.226], [0.532, 3.592, 19.93], [0.574, 2.536, 18.1], [0.469, 1.869, 23.751], [9.216, 5.975, 23.33], [5.72, 2.196, 21.94], [4.532, 2.372, 16.011], [9.149, 9.947, 19.515], [5.718, 5.974, 23.33], [9.217, 2.197, 21.938], [0.466, 4.679, 23.698], [4.043, 8.824, 20.03], [4.424, 6.921, 14.66], [3.968, 3.565, 19.906], [2.217, 7.443, 21.937], [5.396, 5.926, 17.903], [7.467, 8.563, 22.226], [2.432, 3.519, 14.748], [4.524, 4.988, 15.424], [8.359, 8.508, 15.555], [7.036, 5.104, 16.257], [1.342, 7.942, 12.811], [0.394, 6.177, 19.996], [8.901, 0.2, 12.454], [2.235, 10.404, 19.505], [9.862, 6.301, 11.602], [6.145, 1.494, 14.212], [4.641, 3.178, 13.492], [0.618, 7.71, 15.59], [1.926, 8.951, 17.849], [1.054, 5.278, 15.856], [2.945, 4.493, 12.358], [10.492, 0.898, 19.083], [2.267, 6.039, 13.854], [0.638, 10.408, 11.964], [9.356, 8.819, 17.893]]}, "notes_on_the_results": {"known_limit": "Where our DFT code holds a lanthanide's 4f shell in the core, it uses pslibrary's PAW files with an added f projector. That projector was set by agreement with VASP, so a repeat in VASP isn't wholly independent. "}, "run_times": ["melt and quench of 2 cells with the learned potential PET-MAD, 64 runs (163 atoms): 2,033 to 6,012 s each on 4 vCPUs (AMD EPYC, Intel Xeon).", "r²SCAN relaxation in our DFT code, 127 runs (163 atoms): 137 to 803 s each on 16 vCPUs (AMD EPYC, Intel Xeon).", "HSE06 single point in our DFT code, 4 runs (163 atoms): 498 to 912 s each on 16 vCPUs (AMD EPYC, Intel Xeon)."]}